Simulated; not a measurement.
{"formula": "La2GeSi2", "space_group": "Cmcm", "property": "magnetic moments under pressure", "method": {"name": "r²SCAN, from cells of slightly less and more volume with the shape and atoms relaxed, at 0 K", "program": "dft", "known_error": "In our tests of r²SCAN on three strongly magnetic metals, the net moment's fall with pressure was within 12% of the measured one in two of them, but three times too small in YFe₂, and in 29 crystals whose d ln m/d ln V was 1 or more, another meta-GGA found no magnetic order in half, and typically differed by a factor of two in the rest."}, "caution": "The crystal's structure or ground state is in some doubt; see the notes after the results.", "values": {"log_moment_slope_with_log_volume": -0.35, "hydrostatic_bulk_modulus_GPa": 71.9}, "structure": {"cell": {"a": 4.283, "b": 25.062, "c": 4.451}, "sites": [["La", "4c", 0, 0.0698, 0.25], ["La", "4c", 0, 0.7019, 0.25], ["Ge", "4c", 0, 0.8308, 0.25], ["Si", "4c", 0, 0.3857, 0.25], ["Si", "4c", 0, 0.479, 0.25]], "relaxed_in": "r²SCAN", "starting_structure": "a calculated one, made by putting other elements into a structure from the Materials Project or the Crystallography Open Database and relaxing it with the learned potential PET-OMat"}, "ground_state": {"method": "r²SCAN", "program": "dft", "energy_above_hull_meV_per_atom": 16, "magnetic_order": "ferromagnetic", "kind_of_order_is_decided_in_this_method": false}, "notes_on_the_results": {"notes": ["With 2% less and more volume (steps of 0.02 in ln V), and the shape and atoms relaxed, in the same magnetic order, the pressure changes by +1.50 and −1.37 GPa, which is a bulk modulus of 71.9 GPa. Each 1% of volume changes a by 0.42%, b by 0.22% and c by 0.35%.", "The integral of the spin density's size, which is 0.09 μB per atom, changes by +0.59% when squeezed and by −0.80% when stretched, so d ln m/d ln V is −0.35. The net moment changes by +0.002 and −0.003 μB per formula unit.", "The remaining notes are on the crystal's structure and ground state.", "The magnetic order is undecided, since a rougher run with opposed spins, which are slight within the atomic spheres, ended near or below parallel spins and wasn't followed up. DFT often gives a metal weak moments that the real one lacks, so this one's may not be real."]}, "run_times": {"this_property": ["r²SCAN relaxation in a fixed cell, 8 runs (10 atoms, 495 k-points, spin-polarised): from 36 s (2 steps) to 57 s (4 steps) on 16 vCPUs (AMD EPYC), summing to 6.1 min."]}}